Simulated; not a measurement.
{"formula": "PbO", "space_group": "Pbcm", "property": "point defect", "of": {"defect": "Pb vacancy"}, "method": {"name": "HSE06 supercell at one k-point, with the atoms held where r²SCAN+rVV10 left them after a search in PBEsol, and corrected for its size", "program": "VASP 6.6.1, with our DFT code for the band gap and the permittivities, and pydefect 0.10.1 for the correction", "known_error": "This sort of defect wasn't checked systematically, but donors' levels deeper than 0.1 eV were 0.3 eV from measured ones on average, and anion vacancies' 0.5 eV."}, "notes": ["Charges from +4 to −2 were calculated, in a supercell of 64 atoms whose images lie 11.1 Å apart. There, at one mean-value k-point, away from Γ, VASP relaxed 41 defect structures with PBEsol, and then, with r²SCAN+rVV10, the best at each charge that the defect held. A relaxation stops, often at its first step in the second functional, once it is predicted to gain under 4 meV more in the first or 8 meV in the second, and that gain is counted. One that runs out of steps may have up to 50 meV left. The size correction (after Kumagai and Oba) uses a static permittivity of 9 to over 200 by axis.", "At a charge of 0 or above, the vacancy's holes can bond the anions around it in many ways. So further starting structures brought those anions together, or moved one towards the empty site. The most promising new structures, if any, were also relaxed in r²SCAN+rVV10, and count where it finds them clearly lower. A still lower one isn't ruled out.", "Only the nearest neighbours are listed, so longer bonds may be left out.", "In such a compound of Pb, HSE06's gap may be too wide as well as too narrow, and the levels' depths err with it.", "The remaining notes are on the crystal's structure and ground state.", "The crystal's relaxation began in space group Pca2_1 with 8 atoms in the primitive cell, and ended within 0.03 Å of the higher symmetry of space group Pbcm.", "The gap in r²SCAN+rVV10 is typically 20 to 30% too narrow, by our tests.", "With spin–orbit coupling a gap in r²SCAN+rVV10 is usually too narrow, so it needn't be nearer the real one than the gap without."], "caution": "Some of these results are doubtful; see the notes after them.", "structure": {"cell": {"a": 5.93, "b": 5.508, "c": 4.706}, "sites": [["Pb", "4d", 0.2298, 0.0109, 0.25], ["O", "4d", 0.1329, 0.407, 0.25]], "relaxed_in": "r²SCAN+rVV10", "starting_structure": "a calculated one from the Materials Project"}, "values": {"host_band_gap_eV": 2.96, "stable_charges": null, "transition_levels": [{"charges": "+3/0", "above_valence_band_eV": null, "below_conduction_band_eV": null}, {"charges": "0/-2", "above_valence_band_eV": 0.87, "below_conduction_band_eV": 2.08}]}, "ground_state": {"method": "r²SCAN+rVV10", "program": "our DFT code", "energy_above_hull_meV_per_atom": 0, "magnetic_order": "none"}, "notes_on_the_results": {"notes": ["VASP then ran HSE06 on seven of the defect's structures and on the perfect cell, with the atoms held. Those are the states that were stable in r²SCAN or might become so, and the hybrid hasn't tested any other charge. The valence-band top is the perfect cell's highest level, moved by r²SCAN's step from its k-point to the true top, and the gap of 3.0 eV is HSE06's by our DFT code. These values leave out spin–orbit coupling, which narrows the ground state's gap by 0.12 eV.", "The study in r²SCAN has these doubts. The energy at a charge of +3 turns on whether one of its orbitals shifts with a band edge from r²SCAN to HSE06, so neither that nor its levels are settled. At a charge of +2 the search missed a lower structure, that of the next charge, so its energy and levels aren't settled. Whether a charge more positive than +2 is stable isn't known, since that turns on an energy that this method can't give. The hybrid ran only on its structures, so a level beside a charge of +2 isn't settled here either.", "As the Fermi level rises through the gap, the defect's charge seems to go from +3 to 0, then −2. (+3/0) isn't settled, and came out 0.84 eV above the valence-band top and 2.11 eV below the conduction-band bottom. It takes more than one electron at once (negative U), and there the charge +2 lies 0.16 eV higher and +1 lies 0.24 eV higher. (0/−2) lies 0.87 eV above the valence-band top and 2.08 eV below the conduction-band bottom. It takes more than one electron at once (negative U), and there the charge −1 lies 0.19 eV higher.", "Counting from the valence-band top, the study from r²SCAN+rVV10's energies, in the same gap, has (+3/−2) at 0.81 eV. Not all of that study's levels are settled.", "At a charge of −2, its 4 nearest O (at first 2.23 to 2.46 Å away) move by up to 0.4 Å outwards. At a charge of 0, one O atom nearby moves 1.3 Å away from the site, and then has 4 Pb at 2.13 to 2.59 Å. At a charge of +3, with one unpaired electron and 78% of the atoms' spin on three O and one Pb, one O atom nearby moves 1.7 Å away from the site, and then has 3 Pb at 2.14 to 2.54 Å, while one other O atom moves 1.2 Å away from the site."]}, "run_times": {"this_property": ["Our DFT code, r²SCAN single point, 2 runs (8 atoms): 5 s (72 k-points) and 8 s (240 k-points) on 4 vCPUs (AMD EPYC 9R45).", "Our DFT code, r²SCAN single point with band energies, 4 runs (8 atoms): from 6 s (72 k-points, bands at 15 k-points) to 11 s (72 k-points, bands at 91 k-points) on 4 vCPUs, summing to 37 s.", "Our DFT code, r²SCAN single point with band energies (8 atoms, 72 k-points, bands at 49 k-points): 4 s on 16 vCPUs (AMD EPYC).", "Our DFT code, HSE06 single point with band energies (8 atoms, 64 k-points, bands at 5 k-points): 53 s on 16 vCPUs (AMD EPYC).", "Our DFT code, r²SCAN DFPT Γ-point phonons, permittivity and Born charges with their ground state (8 atoms, 96 k-points, further k-points of its own for the field's response): 1.8 min on 4 vCPUs (Intel Xeon Platinum 8375C).", "Our DFT code, r²SCAN DFPT Γ-point phonons with their ground state (8 atoms, 384 k-points): 72 s on 4 vCPUs (AMD EPYC 9R45).", "pydefect, finite-size charge corrections, 52 runs: 2 to 5 s each on 4 vCPUs, summing to 2.4 min.", "Its runs, timed or not, include those on the perfect crystal, and the semilocal search for the defect's structures."]}}